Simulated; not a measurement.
{"formula": "CoSb2O6", "space_group": "P4_2/mnm", "property": "relaxed structure and ground state", "method": {"name": "r²SCANh", "program": "dft", "in_general": "The crystal is relaxed with density functional theory in a plane-wave PAW code, using r²SCANh, a hybrid of r²SCAN with a tenth of exact exchange, with spin. DFT starts from a learned potential's guess (PET-MAD or PET-OMat) where that lies near the starting structure, and from the starting structure too where the guess goes far. A few collinear magnetic orders are tried wherever a moment survives, and the relaxation keeps the starting symmetry unless such an order lowers it. All this is at 0 K, for perfectly ordered crystals, without zero-point energy, spin–orbit coupling, a Hubbard U or long-range dispersion forces. Here r²SCAN relaxes each crystal first and searches its magnetic orders. r²SCANh then relaxes it again on a coarser k-mesh, and its energy is corrected to the usual mesh by the change that r²SCAN shows between the two. That leaves an error of about 2 meV per atom in an insulator, and up to 20 in a metal. Where both functionals give a crystal no moments and a gap of over 0.15 eV, and r²SCAN shows that the coarser mesh displaces its structure, that is corrected in the same way.", "caveats": ["The hcp Co that was compared keeps the crystal's symmetry. In our tests in HSE06, a state of its d orbitals with lower symmetry lay up to 0.11 eV per atom below that, though still above fcc Co."]}, "notes": ["The hcp Co that was compared keeps the crystal's symmetry. In our tests in HSE06, a state of its d orbitals with lower symmetry lay up to 0.11 eV per atom below that, though still above fcc Co."], "caution": "Some of these results are doubtful; see the notes after them.", "values": {"volume_Å3_per_atom": 11.15, "density_g_per_cm3": 6.59, "formation_energy_eV_per_atom": -1.586, "band_gap_eV": 1.42, "least_direct_gap_eV": 1.42, "magnetic_order": "antiferromagnetic", "net_spin_moment_μB_per_formula_unit": 0.0, "largest_atomic_spin_moment_μB": 2.61}, "structure": {"cell": {"a": 4.651, "c": 9.281}, "sites": [["Co", "2a", 0, 0, 0], ["Sb", "4e", 0, 0, 0.3322], ["O", "4f", 0.3103, 0.3103, 0], ["O", "8j", 0.3011, 0.3011, 0.3266]], "relaxed_in": "r²SCANh", "starting_structure": "a measured one from the Crystallography Open Database", "before_relaxation": {"space_group": "P4_2/mnm", "cell": {"a": 4.65, "c": 9.276}, "sites": [["Co", "2a", 0, 0, 0], ["Sb", "4e", 0, 0, 0.3358], ["O", "4f", 0.3082, 0.3082, 0], ["O", "8j", 0.3026, 0.3026, 0.3264]]}}, "measured": ["Measured at an unlisted temperature: a = 4.650 Å and c = 9.276 Å (Reimers et al., Journal of Solid State Chemistry 83, 20, 1989; COD 1530639). The relaxed volume is 0.1% larger. In the measured cell, the relaxed fractional coordinates put every atom within 0.04 Å of its measured place."], "notes_on_the_results": {"notes": ["Relaxed CoSb₂O₆: space group P4_2/mnm, 18 atoms in the primitive cell, 11.15 Å³ per atom, 6.59 g/cm³", "Neighbours: Co has 6 O (2 at 2.04 and 4 at 2.07 Å) [CoO₆ octahedron, angles 78 to 102°]. Sb has 6 O (2 at 1.97, 2 at 1.98 and 2 at 2.00 Å) [SbO₆ octahedron, angles 77 to 100°]. O1 has 2 Sb at 2.00 Å and 1 Co at 2.04 Å. O2 has 2 Sb at 1.97 and 1.98 Å and 1 Co at 2.07 Å. The shortest Co–Sb distance is 3.08 Å and Sb–Sb 3.11 Å.", "Formation energy: −1.586 eV per atom, from ferromagnetic fcc Co (space group Fm-3m; r²SCANh puts this form 136 meV per atom lower than hcp Co), rhombohedral Sb (space group R-3m) and O₂ molecules.", "Magnetism: antiferromagnetic, with no net moment. Spins are opposed in half of the Co–Co pairs at 4.65 Å and in half at 5.69 Å. The spins form (100) layers 2.3 Å apart, two up and two down. The moments within atomic spheres, whose radii are about 0.4 of each atom's shortest bond and so grow with it, are Co ±2.61, O1 ±0.03, O2 ±0.03 μB. r²SCAN searched the magnetic orders from six collinear starts, and its best with opposed spins was then relaxed in r²SCANh, as were parallel spins. In r²SCANh it lies 4.0 meV per Co below them. In r²SCAN itself, the best order with opposed spins lies 6.3 meV per Co below parallel spins.", "r²SCAN had relaxed the crystal to 11.26 Å³ per atom.", "The first relaxation, in r²SCAN, ended with no gap, so r²SCANh was also started from the starting structure. That start ended within 4 meV per atom of the first, which is too near to rank them on these k-meshes. The first one's result is given.", "Band gap (r²SCANh): 1.42 eV, direct. That is in the zone of the magnetic cell, which is twice as large as the crystal's primitive cell and folds its bands. On this structure r²SCAN's gap is 0.27 eV, and direct."]}, "run_times": {"this_calculation": ["r²SCAN single point, 17 runs: from 9 s (18 atoms, 100 k-points, light settings) to 1.8 min (36 atoms, 64 k-points, spin-polarised, light settings) on 4 vCPUs, summing to 6.7 min.", "r²SCAN single point, 13 runs (spin-polarised): from 12 s (36 atoms, 32 k-points) to 54 s (36 atoms, 90 k-points) on 16 vCPUs, summing to 6.0 min.", "r²SCAN relaxation (18 atoms, 192 k-points, spin-polarised, 5 steps): 62 s on 4 vCPUs (Intel Xeon Platinum 8175M).", "r²SCAN+U single point, 12 runs: from 8 s (18 atoms, 54 k-points, spin-polarised, light settings) to 44 s (18 atoms, 192 k-points, spin-polarised) on 4 vCPUs, summing to 5.0 min.", "r²SCAN+U single point, 4 runs (36 atoms, spin-polarised): from 15 s (32 k-points, light settings) to 83 s (96 k-points) on 16 vCPUs (Intel Xeon), summing to 2.3 min.", "r²SCAN+U search for the lowest filling of the orbitals, 2 runs (spin-polarised, light settings): 35 s (36 atoms, 8 k-points) and 40 s (18 atoms, 16 k-points) on 4 vCPUs.", "r²SCANh single point, 2 runs (36 atoms, 32 k-points, spin-polarised): 53 to 95 s each on 32 vCPUs (AMD EPYC).", "r²SCANh single point, 3 runs (spin-polarised): from 33 s (18 atoms, 64 k-points) to 2.6 min (36 atoms, 45 k-points) on 16 vCPUs, summing to 4.8 min.", "PBEsol+U single point, 8 runs (spin-polarised): from 6 s (18 atoms, 18 k-points) to 36 s (36 atoms, 8 k-points) on 4 vCPUs, summing to 2.1 min.", "PBEsol+U search for the lowest filling of the orbitals, 4 runs (spin-polarised, light settings): from 14 s (18 atoms, 18 k-points) to 1.9 min (36 atoms, 8 k-points) on 4 vCPUs, summing to 3.5 min.", "r²SCANh single point, 2 runs (36 atoms, 32 k-points, spin-polarised): 4.5 to 5.5 min each on 32 vCPUs (AMD EPYC).", "r²SCANh single point, 2 runs (18 atoms, 64 k-points, spin-polarised): 72 to 83 s each on 16 vCPUs (AMD EPYC).", "r²SCANh relaxation, 2 runs (36 atoms, 32 k-points, spin-polarised, 5 steps): 2.2 to 3.5 min each on 32 vCPUs (AMD EPYC).", "r²SCANh relaxation, 2 runs (18 atoms, 64 k-points, spin-polarised, 5 steps): 2.0 to 2.6 min each on 16 vCPUs (Intel Xeon).", "r²SCAN single point with band energies, 2 runs (36 atoms, 90 k-points, spin-polarised): 59 s (bands at 4 k-points) and 1.9 min (bands at 61 k-points) on 16 vCPUs (Intel Xeon).", "Together these used 17 vCPU-hours."]}}